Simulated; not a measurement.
{"formula": "Ag12AlSn3", "space_group": "P4/mmm", "property": "relaxed structure and formation energy", "method": {"name": "r²SCAN", "program": "dft", "known_error": "On alloys and other crystals with few anions or none in our tests, it missed measured formation enthalpies by 0.05 eV per atom and volumes by 1.5% on average. Its competing phases and elements may have used any of our builds. Put on one zero, their energies agreed within 0.13 meV per atom in nine of ten, but about one magnetic run in fifty ended in another state."}, "notes": ["A learned potential took the relaxation's first steps, and DFT finished it. No distortion of lower symmetry was looked for, except any that an order of spins or orbitals brings, so the crystal may be unstable against one.", "The values with spin–orbit coupling rest on a further run, with no atom moved. All the others leave it out.", "The hull is built from a list of measured and predicted phases of these elements, in the same method. Most of those were relaxed by a learned potential and then loosely by DFT, which in a few left the potential's cell as it was.", "In our tests the cohesive energies of 22 transition metals missed by 0.4 eV per atom on average, and a compound carries its elements' errors in proportion.", "The states at the Fermi level are averaged over about 0.1 eV.", "A label such as Ag1 counts that element's sites, in the structure's order.", "The formation energy is relative to fcc Ag, fcc Al and grey Sn.", "Our list of phases has no other structure of this formula, so none was compared.", "r²SCAN puts grey tin, the reference for Sn, about 0.1 eV per atom too far below white tin, the metal (against the real difference in Mehl et al., arXiv:2010.07168). So a metal's formation energy can be about 0.1 eV too high for each Sn atom, as our fit to measured intermetallics also finds, with a wide scatter. That changes its energy above the hull only where elemental Sn is a competing phase."], "structure": {"cell": {"a": 4.189, "c": 16.687}, "sites": [["Ag", "1a", 0, 0, 0], ["Ag", "1b", 0, 0, 0.5], ["Ag", "2g", 0, 0, 0.2436], ["Ag", "4i", 0, 0.5, 0.1155], ["Ag", "4i", 0, 0.5, 0.3717], ["Al", "1c", 0.5, 0.5, 0], ["Sn", "1d", 0.5, 0.5, 0.5], ["Sn", "2h", 0.5, 0.5, 0.2443]], "relaxed_in": "r²SCAN", "before_relaxation": {"source": "a calculated one from the Alexandria database", "space_group": "P4/mmm", "cell": {"a": 4.32, "c": 16.222}, "sites": [["Ag", "1a", 0, 0, 0], ["Ag", "1b", 0, 0, 0.5], ["Ag", "2g", 0, 0, 0.2424], ["Ag", "4i", 0, 0.5, 0.1145], ["Ag", "4i", 0, 0.5, 0.3714], ["Al", "1c", 0.5, 0.5, 0], ["Sn", "1d", 0.5, 0.5, 0.5], ["Sn", "2h", 0.5, 0.5, 0.2432]]}}, "values": {"formation_energy_eV_per_atom": 0.032, "energy_above_hull_meV_per_atom": 51, "cohesive_energy_eV_per_atom": 2.96, "band_gap_eV": 0.0, "states_at_fermi_level_per_eV_per_atom": 0.29, "unenhanced_sommerfeld_coefficient_mJ_per_K2_per_mol_of_atoms": 0.69, "density_g_per_cm3": 9.51, "volume_Å3_per_atom": 18.3, "magnetic_order": "none", "formation_energy_with_spin_orbit_eV_per_atom": 0.032, "band_gap_with_spin_orbit_eV": 0.0, "states_at_fermi_level_with_spin_orbit_per_eV_per_atom": 0.29, "dimensions_of_bonding": 3, "is_polar": false, "nearest_neighbours_Å": {"Ag–Ag": 2.85, "Ag–Al": 2.85, "Ag–Sn": 2.96}, "neighbours": {"Ag1": "8 Ag at 2.85 Å and 4 Al at 2.96 Å [cuboctahedron]", "Ag2 and Ag3": "4 Sn at 2.96 Å and 8 Ag at 2.99 Å [cuboctahedron]", "Ag4": "8 Ag (2 at 2.85, 4 at 2.96 and 2 at 2.99 Å), 2 Al at 2.85 Å and 2 Sn at 3.00 Å [cuboctahedron]", "Ag5": "8 Ag (4 at 2.96 and 4 at 2.99 Å) and 4 Sn at 2.99 Å [cuboctahedron]", "Al": "12 Ag (8 at 2.85 and 4 at 2.96 Å) [cuboctahedron]", "Sn1 and Sn2": "12 Ag at 2.96 to 3.00 Å [cuboctahedron]"}, "lowest_mixture_of_other_formulas": [{"formula": "Ag", "share_of_atoms": 0.5}, {"formula": "Ag4Al", "space_group": "P2_13", "share_of_atoms": 0.312, "formation_energy_eV_per_atom": -0.062, "structure_is_by_analogy": true}, {"formula": "Sn", "share_of_atoms": 0.188}], "energy_above_that_mixture_meV_per_atom": 51}, "notes_on_the_results": {"notes": ["No lower state came from starting with parallel or opposed spins."]}, "run_times": {"relaxation_and_ground_state": ["The learned potential PET-MAD, first guess at the structure, which DFT may not use (16 atoms): 15 s on 4 vCPUs (Intel Xeon).", "r²SCAN single point, 6 runs (16 atoms): from 25 s (144 k-points, light settings) to 53 s (144 k-points, spin-polarised, light settings) on 4 vCPUs (Intel Xeon), summing to 3.6 min.", "r²SCAN single point, 5 runs: from 14 s to 34 s (both of those: 32 atoms, 72 k-points, spin-polarised, light settings) on 16 vCPUs, summing to 2.1 min.", "r²SCAN relaxation, 2 runs (16 atoms): 20 s (243 k-points, 4 steps) and 21 s (726 k-points, 5 steps) on 16 vCPUs.", "r²SCAN single point with band energies (16 atoms, 196 k-points, bands at 102 k-points): 16 s on 16 vCPUs (Intel Xeon).", "r²SCAN single point with density of states (16 atoms, 98 k-points, 784-point k-mesh for the density of states): 22 s on 16 vCPUs (Intel Xeon).", "r²SCAN+SOC single point with density of states (16 atoms, 98 k-points, 784-point k-mesh for the density of states): 37 s on 16 vCPUs (AMD EPYC).", "Together these used 80 vCPU-minutes."]}}